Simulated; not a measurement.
{"formula": "InSbO4", "space_group": "P2_1/c", "property": "Mössbauer parameters", "of": {"nucleus": "121Sb"}, "method": {"name": "r²SCAN", "program": "dft", "known_error": "In our tests its isomer shifts missed 16 measured ones by 0.5 mm/s on average, and its quadrupole couplings missed 83 measured ones of various elements, three of them Sb's, by 10% in the median."}, "notes": ["The parameters are for atoms at rest. Velocities are for the γ ray of 37.13 keV. The coupling is eQVzz, for the ground level's tabulated quadrupole moment Q of −543 mb (Stone, IAEA, INDC(NDS)-0833, 2021).", "The isomer shift is against InSb, from the density at the nucleus by a straight line that is fitted to the measured shifts of 16 sites. In our tests that line put InSb itself at +0.47 mm/s, and not at zero. How well it ranks similar crystals hasn't been tested.", "Spin–orbit coupling is left out, which can move the gradients at and beside In and Sb. In our tests it moved some heavy elements' by next to nothing, and Bi's in Bi₂Se₃ by over half.", "The remaining notes are on the crystal's structure and ground state.", "The gap of an oxide of Zn, Cd, In or tetravalent Sn in r²SCAN is often half the real one."], "structure": {"cell": {"a": 5.754, "b": 4.802, "c": 5.691, "beta": 111.22}, "sites": [["In", "2a", 0, 0, 0], ["Sb", "2d", 0.5, 0, 0.5], ["O", "4e", 0.1712, 0.1714, 0.3686], ["O", "4e", 0.3631, 0.7141, 0.6737]], "relaxed_in": "r²SCAN", "starting_structure": "a calculated one from the Alexandria database"}, "values": {"sites": {"Sb": {"isomer_shift_mm_per_s": 8.25, "quadrupole_coupling_mm_per_s": 5.48, "Vzz_1e21_V_per_m2": -12.5, "asymmetry": 0.26, "Vzz_axis": "towards a neighbouring O"}}}, "ground_state": {"method": "r²SCAN", "program": "dft", "energy_above_hull_meV_per_atom": 0, "magnetic_order": "none"}, "notes_on_the_results": {"notes": ["By Löwdin's projections, Sb's valence shell holds 0.97 s and 1.73 p electrons, of which the p orbital along the axis of Vzz holds 0.58 electrons, and the two across it 0.58 each on average. These counts move charge from anions to cations, so they compare only between sites with like neighbours, and to about 0.03 electron. In our tests an imbalance of under 0.2 electron followed the gradient poorly. In a few test crystals an s electron was worth about −19 mm/s of shift, and a p electron +1."]}, "run_times": {"this_property": ["r²SCAN single point with electric field gradients (12 atoms, 240 k-points): 13 s on 4 vCPUs (AMD EPYC).", "r²SCAN single point (12 atoms, 240 k-points): 21 s on 4 vCPUs (AMD EPYC).", "Together these used 2.3 vCPU-minutes."]}}